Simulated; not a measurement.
{"formula": "Rb3Pb2USe6", "space_group": "C2/m", "property": "relaxed structure and formation energy", "method": {"name": "r²SCAN+rVV10", "program": "dft", "known_error": "On compounds of Pa to Cm in our tests, with or without rVV10, it missed over 50 measured formation enthalpies by 0.07 to 0.08 eV per atom and 147 volumes by 2.2% on average. Its competing phases and elements may have used any of our builds. Put on one zero, their energies agreed within 0.13 meV per atom in nine of ten, but about one magnetic run in fifty ended in another state."}, "notes": ["A learned potential took the relaxation's first steps, and DFT finished it. No distortion of lower symmetry was looked for, except any that an order of spins or orbitals brings, so the crystal may be unstable against one.", "The values with spin–orbit coupling rest on a further run, with no atom moved and the spins started along c. All the others leave it out. With Pa to Cm we haven't tested the coupling's effect on the formation energy against measurement, and it can differ much between functionals and between programs.", "The hull is built from a list of measured and predicted phases of these elements, in the same method. Most of those were relaxed by a learned potential and then loosely by DFT, which in a few left the potential's cell as it was.", "In our tests the cohesive energies of Th to Cm missed by up to 1 eV per atom.", "Without spin–orbit coupling, which lowers free atoms of Tl, Pb, Bi and Po, the cohesive energy is too high.", "A label such as Rb1 counts that element's sites, in the structure's order.", "The formation energy is relative to bcc Rb, fcc Pb, α-U and trigonal Se.", "Our list of phases has no other structure of this formula, so none was compared.", "A partly filled 5f shell has several states in r²SCAN, and a calculation can end in one that is up to 0.1 eV per atom above the lowest, with another gap and another ranking of the magnetic orders.", "The moments on uranium are the spins alone, without the orbital moment, which opposes the spin and is usually as large or larger. The real moments on uranium, and their order, may be quite different, or they may vanish.", "Uranium has no stable isotope, so this crystal is radioactive.", "Its gap is called direct or indirect in the zone of the magnetic cell, which is twice as large as the crystal's primitive cell and folds its bands. r²SCAN puts the filled 5f levels of uranium too high and the empty ones too low, so the real gap may be much wider than r²SCAN's.", "With spin–orbit coupling a gap in r²SCAN+rVV10 is usually too narrow, so it needn't be nearer the real one than the gap without.", "r²SCAN+rVV10 can choose the wrong magnetic order, or give one to a crystal that really has none."], "caution": "Some of these results are doubtful; see the notes after them.", "values": {"formation_energy_eV_per_atom": -1.256, "energy_above_hull_meV_per_atom": 0, "cohesive_energy_eV_per_atom": 3.83, "band_gap_eV": 1.31, "gap_is_direct": true, "least_direct_gap_eV": 1.31, "density_g_per_cm3": 5.96, "volume_Å3_per_atom": 32.12, "magnetic_order": "antiferromagnetic", "kind_of_order_is_decided_in_this_method": true, "net_moment_μB_per_formula_unit": 0.0, "formation_energy_with_spin_orbit_eV_per_atom": -1.227, "band_gap_with_spin_orbit_eV": 1.16, "dimensions_of_bonding": 3, "is_polar": false, "nearest_neighbours_Å": {"U–Se": 2.78, "Pb–Se": 3.07, "Rb–Se": 3.36}, "neighbours": {"Rb1": "6 Se (4 at 3.36 and 2 at 3.59 Å) [RbSe₆ octahedron, angles 73 to 107°]", "Rb2": "6 Se (2 at 3.37, 2 at 3.42 and 2 at 3.51 Å) [RbSe₆ octahedron, angles 72 to 104°]", "Pb": "6 Se (2 at 3.07 and 4 at 3.08 Å) [PbSe₆ octahedron, angles 78 to 97°]", "U": "6 Se (4 at 2.78 and 2 at 2.79 Å) [USe₆ octahedron]", "Se1": "1 U at 2.79 Å, 2 Pb at 3.08 Å and 3 Rb (2 at 3.42 and 1 at 3.59 Å)", "Se2": "1 U at 2.78 Å, 2 Pb at 3.07 and 3.08 Å and 3 Rb (1 at 3.36, 1 at 3.37 and 1 at 3.51 Å)"}, "lowest_mixture_of_other_formulas": [{"formula": "Rb2PbUSe4", "space_group": "P2/m", "share_of_atoms": 0.667, "formation_energy_eV_per_atom": -1.369, "structure_is_from": "Alexandria"}, {"formula": "PbSe", "space_group": "Fm-3m", "share_of_atoms": 0.167, "formation_energy_eV_per_atom": -0.669, "structure_is_from": "the Materials Project"}, {"formula": "Rb2Se2", "space_group": "Pbam", "share_of_atoms": 0.167, "formation_energy_eV_per_atom": -1.117, "structure_is_by_analogy": true}], "energy_above_that_mixture_meV_per_atom": -46}, "structure": {"cell": {"a": 7.588, "b": 13.09, "c": 8.156, "beta": 107.89}, "sites": [["Rb", "2a", 0, 0, 0], ["Rb", "4g", 0, 0.3223, 0], ["Pb", "4h", 0, 0.1648, 0.5], ["U", "2d", 0, 0.5, 0.5], ["Se", "4i", 0.2664, 0, 0.705], ["Se", "8j", 0.2184, 0.3477, 0.7002]], "relaxed_in": "r²SCAN+rVV10", "before_relaxation": {"source": "a calculated one from the Alexandria database", "space_group": "C2/m", "cell": {"a": 7.676, "b": 13.273, "c": 8.273, "beta": 108}, "sites": [["Rb", "2a", 0, 0, 0], ["Rb", "4g", 0, 0.3249, 0], ["Pb", "4h", 0, 0.1654, 0.5], ["U", "2d", 0, 0.5, 0.5], ["Se", "4i", 0.2663, 0, 0.7006], ["Se", "8j", 0.2172, 0.3487, 0.6984]]}}, "notes_on_the_results": {"notes": ["Through its 6 Se, Pb shares edges with 3 Pb and 3 U. Through its 6 Se, U shares edges with 6 Pb. That count leaves out Rb.", "The relaxed crystal is itself among the listed phases, one from Alexandria.", "The spins lie 7.6 Å or more apart and hardly couple, so they would be paramagnetic at all but the lowest temperatures.", "Its band edges weren't searched for again with spin–orbit coupling, so its gap with that may be too wide."]}, "run_times": {"relaxation_and_ground_state": ["The learned potential PET-OMat, first guess at the structure, which DFT may not use (12 atoms): 9 s on 4 vCPUs (Intel Xeon).", "r²SCAN+rVV10 single point, 7 runs (12 atoms): from 17 s (3×3×3 k-mesh, light settings) to 44 s (36 k-points, spin-polarised, light settings) on 4 vCPUs (Intel Xeon), summing to 3.1 min.", "r²SCAN+rVV10 single point, 8 runs (spin-polarised): from 6 s (24 atoms, 12 k-points, light settings) to 2.2 min (24 atoms, 64 k-points) on 16 vCPUs, summing to 4.4 min.", "r²SCAN+rVV10 relaxation (12 atoms, 3×3×3 k-mesh, spin-polarised, 5 steps): 3.0 min on 16 vCPUs (Intel Xeon).", "r²SCAN+rVV10 single point with band energies, 3 runs (24 atoms, spin-polarised): from 28 s (12 k-points, bands at 11 k-points) to 2.8 min (64 k-points, bands at 85 k-points) on 16 vCPUs (Intel Xeon), summing to 4.7 min.", "r²SCAN+rVV10+SOC single point with band energies (24 atoms, 12 k-points, bands at 11 k-points): 1.9 min on 16 vCPUs (Intel Xeon).", "Together these used 4.0 vCPU-hours."]}}